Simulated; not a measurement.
{"material": "amorphous Si₅₆Ge₃₆Ca₈ oxide", "nominal_atomic_percent": {"Ca": 2.74, "Ge": 12.33, "O": 65.75, "Si": 19.18}, "how_its_cells_were_made": "The learned potential PET-MAD-S 1.6 cooled 6 melts of about 99 atoms (starting temperature 3900 to 4400 K) at 87 to 98 K/ps, with its pressure corrected to DFT's, to 45% of their starting temperature, and then to 300 K in a few ps. VASP, in r²SCAN+rVV10 without spin, then relaxed each glass's atoms and volume at 0 K. Springs kept the hot anions from pairing. So fast a quench leaves more disorder than a real glass has, and the composition may really crystallise or unmix.", "cell": "Number 4 of 6. One cell's values scatter about the glass's.", "atoms_in_the_cell": {"Ca": 3, "Ge": 12, "O": 65, "Si": 19}, "structure": {"method": "A learned potential's quench, last relaxed in r²SCAN+rVV10 by our DFT code.", "cubic_cell_side_angstrom": 11.223, "positions_angstrom": {"Ca": [[9.58, 5.91, 2.65], [0.92, 10.57, 5.16], [10.67, 9.26, 1.95]], "Ge": [[5.27, 4.34, 0.13], [5.97, 5.01, 6.86], [8.97, 7.62, 10.44], [9.85, 1.71, 9.6], [3.27, 0.83, 8.1], [4.68, 10.76, 10.69], [0.44, 11.06, 8.43], [10.2, 4.26, 5.5], [2.87, 8.38, 0.88], [7.98, 0.07, 3.03], [6.83, 6.76, 1.3], [1.43, 5.77, 1.13]], "O": [[2.4, 3.87, 9.07], [2.54, 2.12, 6.86], [5.47, 6.03, 0.54], [5.41, 7.09, 4.59], [1.84, 0.65, 9.09], [4.54, 5.01, 3.28], [2.73, 6.44, 4.46], [5.13, 9.03, 6.44], [1.97, 4.83, 2.51], [4.21, 9.25, 0.29], [8.82, 1.48, 2.43], [4.06, 3.45, 0.99], [0.36, 3.36, 5.91], [4.87, 4.46, 9.7], [2.98, 9.11, 5.0], [0.7, 9.35, 8.78], [10.56, 5.9, 4.88], [8.43, 6.49, 0.51], [10.3, 0.06, 9.55], [11.21, 2.5, 2.61], [0.29, 6.91, 7.09], [0.84, 7.06, 9.73], [9.4, 3.76, 3.98], [4.38, 2.14, 8.59], [0.05, 4.86, 8.7], [9.23, 4.62, 6.9], [4.73, 1.67, 2.83], [4.08, 0.93, 0.29], [0.14, 6.78, 1.66], [1.57, 1.5, 4.47], [9.07, 2.32, 8.15], [11.21, 0.15, 6.84], [9.19, 7.97, 3.29], [7.37, 8.58, 5.28], [0.78, 8.1, 4.61], [6.37, 10.77, 11.1], [4.67, 11.1, 4.76], [3.09, 10.82, 6.79], [2.83, 6.68, 0.52], [6.31, 6.74, 7.03], [6.39, 4.71, 5.17], [6.29, 10.73, 2.63], [10.33, 8.61, 10.93], [7.02, 1.12, 4.26], [9.83, 8.42, 5.79], [9.25, 3.86, 1.37], [7.04, 5.89, 2.84], [4.33, 4.54, 7.23], [2.71, 3.83, 4.81], [6.57, 8.44, 1.5], [4.31, 10.79, 9.02], [8.68, 4.3, 9.81], [0.11, 2.57, 9.88], [9.54, 6.89, 8.95], [8.51, 10.26, 1.47], [6.83, 3.64, 0.45], [7.73, 8.79, 10.44], [0.98, 4.56, 11.21], [1.46, 9.17, 0.18], [6.96, 4.03, 7.88], [8.73, 1.95, 10.9], [2.29, 1.73, 1.92], [9.03, 10.39, 4.17], [0.55, 11.05, 2.86], [2.52, 8.46, 2.6]], "Si": [[5.62, 0.6, 3.67], [5.84, 5.65, 3.96], [9.64, 2.81, 2.63], [1.83, 2.69, 5.57], [3.83, 1.92, 1.51], [6.08, 7.86, 5.87], [8.52, 3.85, 8.19], [8.36, 3.49, 11.22], [10.97, 7.3, 5.63], [7.27, 9.64, 0.59], [2.97, 4.99, 3.75], [1.08, 1.33, 2.89], [3.94, 3.69, 8.6], [0.57, 8.6, 10.18], [8.8, 8.83, 4.58], [11.09, 6.44, 8.58], [4.06, 10.05, 5.79], [2.34, 7.95, 4.11], [0.94, 3.94, 9.72]]}}, "density": {"method": "The volume that VASP's r²SCAN+rVV10 gave after the learned potential's quench.", "known_error": "It was 4% from the measured density (root mean square) in 45 oxide glasses and dense films.", "g_per_cm3": 3.01}, "thermal_conductivity": {"method": "Calculated by the harmonic theory of Allen and Feldman, in r²SCAN+rVV10 without spin, by our plane-wave PAW DFT code. That relaxed the cell's atoms again at its volume, to 0.003 eV/Å, and found its force constants by perturbation theory, at 500 eV and Γ. They were interpolated to 4×4×4 wavevectors, with the long-ranged forces of the Born charges. A mode's diffusivity sums its couplings to the others by the heat flux, and we gave that sum's delta function a Gaussian's standard deviation of 1.4 meV, which is four spacings of the lower half of the modes. The modes have Bose–Einstein statistics, and the structure is frozen at every temperature. Anharmonicity, the long free paths of sound waves, any electrons' heat and a film's interfaces are left out.", "known_error": "It usually reads low, and it failed its check on films. For about 55 bulk oxide glasses at room temperature, it gave a median 0.8 of the measured value, and 0.65 to 1.1 for eight in ten. About a quarter of those were measured as diffusivities, which we multiplied by our own heat capacities. For 19 oxide and nitride films the median was 0.8 too, but that range was 0.5 to 1.6, and it predicted the changes between one laboratory's films no better than assuming none. In–Zn and In–Ga–Zn oxides read 0.45 to 0.75, and no oxide of Hf or Zr could be checked. Other temperatures are nearly unchecked, and the cold values can be much lower still, as Si₃N₄'s was at 100 K.", "at_300_k_w_per_m_k": 0.76, "along_x_y_and_z_at_300_k_w_per_m_k": [0.831, 0.721, 0.729], "by_temperature_w_per_m_k": {"100 K": 0.436, "150 K": 0.572, "200 K": 0.658, "250 K": 0.717, "300 K": 0.76, "400 K": 0.82, "500 K": 0.858, "600 K": 0.883}}, "dielectric_response": {"method": "Perturbation theory in r²SCAN+rVV10 by our DFT code, on a shifted 2×2×2 mesh, with the ions' part from the harmonic modes at Γ. One soft mode can dominate that part in a cell.", "known_error": "These weren't themselves checked against measurements. In 356 oxide cells both constants were a median 2% above those of a method in VASP, whose static constant erred by about 25% against measured oxides. That one was 1.6 to 1.8 times too high for five of nine films with much La or Zr, and only 0.4 to 0.6 of the four highest measured constants, those of Nb₂O₅, SrTa₂O₆, LaLuO₃ and a bismuth borate.", "electronic_dielectric_constant": 2.48, "static_dielectric_constant": 5.55, "mean_born_charges_e": {"Ca": 2.33, "Ge": 3.28, "O": -1.68, "Si": 3.3}}, "run_times": ["r²SCAN+rVV10 relaxation, perturbation theory with a field and Allen–Feldman sums in our DFT code (99 atoms): 436 s on 16 vCPUs (AMD EPYC)."]}